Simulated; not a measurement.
{"material": "amorphous SiO₂/largely crystalline HfO₂ with an oxide layer of 75% Ba and 25% Yb", "family": "dipole layers between amorphous silica and largely crystalline hafnia", "design": {"dopant": "Yb", "codopant": "Ba", "share": 75}, "added_cations_1e14_per_cm2": {"Ba": 5.44, "Yb": 1.81}, "method": "Learned potentials made this structure. NEP89 quenched the two films, and PET-MAD relaxed them, and then, with every mass set to 25 u, melted the middle of the stack at 5000 K, held it at 3200 K for 4.5 ps, cooled it to 1400 K in 9 ps and then to 100 K, and relaxed it. r²SCAN in VASP at 420 eV (PAW, Γ point, dipole correction) then relaxed it for up to 12 steps, towards 0.12 eV/Å. Atoms tagged 0 stayed where the potentials put them, and those tagged 2 moved as one body. A threshold shift is the vacuum step of a blank, which is the same stack with a layer of HfO₂, less this stack's. The learned potential is poor for open 4f shells, so it melted Lu in place of Yb, and only the DFT relaxation tells the two apart. There Yb is trivalent, with its 4f electrons held in the core, so their levels are left out of the gap. Our DFT code has no PAW file of Eu, Gd or Yb with 4f in the core, so VASP calculated these cells. The undoped ones are our DFT code's.", "check_against_measurements": "This method missed its check: for six elements, differences between mean shifts were 0.32 V off, where 0.25 was allowed and predicting no change gives 0.44. That supports a large change's direction, and not its size. The other quantities are unchecked. No measured shift was compared for Ba. No measured shift was compared for Yb.", "limits": "There is no silicon channel, gate metal or fixed charge, and the layer was put at the interface by hand. The potentials have no explicit long-range electrostatics. PET-MAD's energies favour large dipoles more than r²SCAN's do, so it probably exaggerates differences between layers. The slab's free faces can set its gap. The melt's height is fixed by an assumed volume for each oxide, which the added thickness mostly repeats.", "note": "This is one small glass. Its step scatters from glass to glass by 0.6 to 1.2 V, depending on the layer, so only the mean of many is a prediction. A state's shares are of its weight inside VASP's PAW spheres, and another division would give other shares.", "zero_of_the_shifts": "The blank only adds HfO₂ to HfO₂, which should shift nothing, yet its vacuum step lies 0.26 ± 0.05 V from that of the stack with no layer, for an unknown cause. So the zero of these shifts is unsure by about that much, and those from the blank were mostly more negative than the measured ones.", "threshold_shift_of_all_cells_V": {"mean": -1.179, "standard_error": 0.086, "cells": 127, "mean_from_the_stack_with_no_layer": -0.911}, "r2SCAN": {"vacuum_step_hafnia_less_silica_eV": 0.289, "slab_gap_eV": 3.556, "highest_filled_state_shares": {"O": 0.76, "Si": 0.0, "Hf": 0.01, "Ba": 0.04, "Yb": 0.18}, "lowest_empty_state_shares": {"O": 0.63, "Si": 0.33, "Hf": 0.0, "Ba": 0.03, "Yb": 0.01}, "threshold_shift_V": -1.24, "largest_force_left_eV_per_angstrom": 0.551, "dopants": {"Ba": {"effective_coordination_number": 4.92, "oxygen_bond_angstrom": 2.623, "share_of_its_oxygens_on_Si": 0.38, "share_of_its_oxygens_on_Hf": 0.58}, "Yb": {"effective_coordination_number": 4.25, "oxygen_bond_angstrom": 2.115, "share_of_its_oxygens_on_Si": 0.25, "share_of_its_oxygens_on_Hf": 0.5}}, "Si_O_Si_bridges": 45, "oxygens_on_one_Si": 6, "O_O_bonds": 0}, "structure_from_the_learned_potentials": {"cell_angstrom": [10.5, 10.5, 29.0], "elements": "O O O O Si O O Si O O O Si O O Si O O Si O O O O O O O O O O Si O Si O Si O O Si O Si O O O O Si O Si O O Si O O Si Si Si O O Si O O O O O Si Si O Si Si O Si Si Si O O O O O O O O O O Hf Hf Hf Hf Hf O Hf O O Hf Hf O O O O O O O O Hf O O O Hf Hf O Hf O O Hf Hf O Hf O O Hf O O O O O O Hf O O Hf Hf Hf O O Hf Hf Hf O Hf O O O O O O O O O Ba Yb Ba Yb O Ba O O O Ba Ba Ba O O O O O", "tags": "01000010101100001000110010110110011101110110101010101000111111100011011021212121222121112212122222112212122111122221211112211211211122221111122111111111111111111", "positions_angstrom": [[1.927, 1.31, 7.411], [7.006, 7.255, 11.396], [3.949, 4.829, 5.64], [0.362, 1.265, 5.29], [1.901, 1.433, 5.778], [4.692, 8.739, 5.156], [5.572, 5.85, 13.65], [2.369, 4.428, 5.77], [9.613, 0.986, 13.142], [0.579, 6.617, 7.214], [0.306, 6.515, 11.696], [4.266, 5.42, 12.825], [9.398, 4.539, 6.991], [5.057, 4.369, 7.841], [8.849, 8.543, 5.836], [2.846, 0.21, 5.264], [0.604, 9.638, 11.726], [0.757, 1.27, 8.528], [10.086, 7.746, 5.115], [2.122, 8.178, 5.635], [1.229, 10.288, 14.284], [8.692, 5.002, 11.19], [7.41, 8.107, 5.203], [7.438, 3.297, 8.216], [5.442, 2.77, 9.928], [5.612, 6.641, 6.45], [4.776, 7.881, 9.29], [2.346, 8.184, 10.327], [5.364, 5.053, 6.41], [0.487, 3.881, 11.691], [4.332, 2.752, 11.13], [6.166, 9.104, 7.274], [8.04, 3.655, 6.739], [2.848, 2.957, 10.546], [0.154, 5.072, 9.34], [8.985, 8.09, 9.007], [9.86, 1.13, 7.723], [0.537, 0.348, 12.919], [4.598, 1.251, 11.737], [0.501, 2.328, 9.712], [2.357, 2.89, 5.217], [8.277, 9.089, 10.1], [7.594, 6.021, 10.527], [6.804, 4.389, 5.929], [1.347, 2.655, 11.076], [1.598, 4.3, 7.226], [4.281, 9.077, 11.624], [5.981, 8.136, 5.966], [6.628, 10.08, 11.677], [1.528, 5.65, 5.015], [5.142, 10.354, 11.108], [9.491, 1.085, 6.136], [6.1, 3.891, 8.967], [8.904, 10.156, 5.684], [3.611, 9.394, 7.462], [0.962, 7.053, 5.697], [4.572, 3.9, 12.221], [0.021, 8.203, 9.415], [8.339, 6.628, 9.236], [1.247, 10.452, 9.345], [6.396, 5.088, 10.004], [7.657, 8.768, 11.616], [3.888, 7.803, 10.65], [8.875, 8.168, 7.41], [4.966, 9.235, 8.353], [0.256, 5.11, 7.729], [3.984, 6.442, 11.496], [10.347, 5.229, 10.954], [3.306, 9.262, 5.862], [1.03, 9.135, 10.226], [5.139, 10.412, 9.466], [8.444, 2.309, 5.916], [2.539, 6.554, 23.923], [2.602, 0.012, 20.272], [2.535, 1.305, 23.926], [6.505, 8.554, 16.255], [6.037, 8.995, 23.981], [4.102, 5.484, 18.24], [4.284, 1.345, 21.971], [1.182, 0.126, 17.981], [9.538, 5.183, 22.451], [4.287, 2.598, 23.555], [0.788, 7.847, 23.553], [9.315, 4.162, 18.48], [7.786, 7.848, 23.553], [7.425, 0.444, 18.017], [0.755, 6.726, 19.724], [0.732, 5.086, 18.359], [7.786, 1.347, 21.97], [0.787, 2.597, 23.554], [0.747, 1.041, 19.726], [2.538, 8.995, 23.985], [9.26, 3.656, 16.618], [0.789, 4.069, 22.165], [0.783, 1.346, 21.969], [2.538, 3.746, 23.983], [9.536, 6.552, 23.923], [7.784, 6.597, 21.968], [1.149, 7.873, 17.948], [2.705, 9.206, 18.489], [6.035, 6.554, 23.923], [9.537, 3.743, 23.976], [4.436, 8.088, 18.398], [2.54, 10.433, 22.456], [0.697, 9.005, 16.296], [6.037, 1.305, 23.926], [6.037, 5.184, 22.452], [7.418, 2.854, 13.872], [9.55, 5.328, 20.345], [7.987, 6.867, 19.91], [4.19, 1.361, 19.825], [7.787, 9.32, 22.165], [6.037, 10.434, 22.455], [9.538, 8.992, 23.976], [6.038, 3.745, 23.98], [7.914, 1.269, 19.738], [4.285, 6.595, 21.966], [4.317, 0.188, 18.157], [9.51, 0.125, 20.359], [2.252, 2.446, 19.629], [5.956, 5.614, 20.248], [4.287, 4.068, 22.166], [4.287, 7.846, 23.553], [9.335, 9.552, 16.166], [7.442, 3.143, 19.101], [7.788, 2.598, 23.554], [6.111, 9.416, 17.983], [6.036, 4.444, 18.421], [4.287, 9.318, 22.166], [2.569, 5.354, 20.309], [2.586, 4.053, 18.472], [4.134, 6.69, 19.881], [9.539, 10.433, 22.453], [0.791, 9.32, 22.167], [2.538, 5.183, 22.453], [7.787, 4.07, 22.164], [6.019, 0.523, 20.31], [5.914, 4.508, 16.488], [9.835, 2.35, 19.208], [2.476, 7.881, 20.075], [2.789, 9.173, 16.358], [9.538, 1.301, 23.926], [0.786, 6.594, 21.969], [2.332, 3.421, 16.672], [8.034, 2.217, 11.722], [7.009, 4.663, 14.718], [0.387, 4.924, 15.159], [8.383, 8.037, 15.006], [0.29, 7.504, 15.146], [4.403, 6.809, 15.984], [9.655, 7.852, 19.789], [7.827, 5.641, 18.307], [8.519, 5.996, 14.873], [1.797, 7.744, 13.17], [3.1, 1.226, 15.805], [8.504, 1.392, 15.674], [4.608, 3.035, 18.864], [1.503, 1.515, 12.207], [6.797, 8.343, 19.447], [2.985, 5.523, 13.778], [8.408, 8.746, 12.999]]}, "structure_after_r2SCAN": {"cell_angstrom": [10.5, 10.5, 29.0], "elements": "O O O O Si O O Si O O O Si O O Si O O Si O O O O O O O O O O Si O Si O Si O O Si O Si O O O O Si O Si O O Si O O Si Si Si O O Si O O O O O Si Si O Si Si O Si Si Si O O O O O O O O O O Hf Hf Hf Hf Hf O Hf O O Hf Hf O O O O O O O O Hf O O O Hf Hf O Hf O O Hf Hf O Hf O O Hf O O O O O O Hf O O Hf Hf Hf O O Hf Hf Hf O Hf O O O O O O O O O Ba Yb Ba Yb O Ba O O O Ba Ba Ba O O O O O", "tags": "01000010101100001000110010110110011101110110101010101000111111100011011021212121222121112212122222112212122111122221211112211211211122221111122111111111111111111", "positions_angstrom": [[1.927, 1.31, 7.411], [7.059, 7.267, 11.349], [3.949, 4.829, 5.64], [0.362, 1.265, 5.29], [1.901, 1.433, 5.778], [4.692, 8.739, 5.156], [5.702, 5.729, 13.421], [2.369, 4.428, 5.77], [9.676, 0.964, 12.893], [0.579, 6.617, 7.214], [0.43, 6.538, 11.615], [4.327, 5.347, 12.704], [9.398, 4.539, 6.991], [5.057, 4.369, 7.841], [8.849, 8.543, 5.836], [2.846, 0.21, 5.264], [0.725, 9.586, 11.66], [0.757, 1.27, 8.528], [10.086, 7.746, 5.115], [2.122, 8.178, 5.635], [1.253, 10.264, 14.181], [8.77, 5.005, 11.192], [7.41, 8.107, 5.203], [7.438, 3.297, 8.216], [5.472, 2.719, 9.891], [5.612, 6.641, 6.45], [4.841, 7.847, 9.23], [2.432, 8.17, 10.204], [5.364, 5.053, 6.41], [0.605, 3.894, 11.666], [4.337, 2.661, 11.066], [6.166, 9.104, 7.274], [8.04, 3.655, 6.739], [2.879, 2.865, 10.401], [0.174, 5.038, 9.326], [9.028, 8.065, 8.996], [9.86, 1.13, 7.723], [0.605, 0.316, 12.803], [4.57, 1.169, 11.699], [0.477, 2.306, 9.721], [2.357, 2.89, 5.217], [8.332, 9.103, 10.051], [7.648, 6.001, 10.534], [6.804, 4.389, 5.929], [1.405, 2.638, 11.036], [1.598, 4.3, 7.226], [4.351, 8.973, 11.594], [5.981, 8.136, 5.966], [6.667, 10.058, 11.638], [1.528, 5.65, 5.015], [5.168, 10.289, 11.102], [9.491, 1.085, 6.136], [6.102, 3.883, 8.97], [8.904, 10.156, 5.684], [3.611, 9.394, 7.462], [0.962, 7.053, 5.697], [4.497, 3.802, 12.159], [0.073, 8.168, 9.359], [8.384, 6.604, 9.226], [1.251, 10.434, 9.298], [6.45, 5.054, 10.016], [7.722, 8.771, 11.568], [3.941, 7.729, 10.576], [8.875, 8.168, 7.41], [4.966, 9.235, 8.353], [0.256, 5.11, 7.729], [4.02, 6.341, 11.362], [10.423, 5.234, 10.946], [3.306, 9.262, 5.862], [1.098, 9.089, 10.158], [5.142, 10.396, 9.462], [8.444, 2.309, 5.916], [2.631, 6.347, 23.544], [2.697, -0.192, 19.918], [2.627, 1.098, 23.547], [6.607, 8.427, 16.014], [6.129, 8.787, 23.603], [4.21, 5.293, 17.889], [4.376, 1.137, 21.593], [1.307, -0.063, 17.661], [9.63, 4.976, 22.073], [4.38, 2.39, 23.177], [0.88, 7.639, 23.175], [9.397, 3.956, 18.124], [7.878, 7.64, 23.174], [7.494, 0.316, 17.677], [0.85, 6.513, 19.367], [0.828, 4.878, 17.987], [7.878, 1.14, 21.592], [0.88, 2.389, 23.176], [0.836, 0.865, 19.388], [2.63, 8.787, 23.606], [9.296, 3.469, 16.255], [0.881, 3.861, 21.787], [0.875, 1.138, 21.591], [2.63, 3.538, 23.604], [9.628, 6.344, 23.545], [7.877, 6.389, 21.59], [1.247, 7.707, 17.651], [2.814, 8.992, 18.184], [6.128, 6.346, 23.545], [9.63, 3.535, 23.598], [4.559, 7.925, 18.131], [2.632, 10.226, 22.078], [0.756, 8.948, 16.092], [6.129, 1.097, 23.547], [6.129, 4.976, 22.074], [7.349, 2.673, 13.478], [9.641, 5.103, 19.97], [8.08, 6.646, 19.546], [4.27, 1.165, 19.476], [7.879, 9.112, 21.787], [6.129, 10.226, 22.077], [9.63, 8.784, 23.598], [6.13, 3.538, 23.602], [8.023, 1.089, 19.392], [4.377, 6.387, 21.588], [4.398, 0.006, 17.816], [9.61, -0.065, 19.992], [2.354, 2.24, 19.266], [6.053, 5.418, 19.884], [4.379, 3.86, 21.788], [4.379, 7.638, 23.175], [9.406, 9.472, 15.97], [7.55, 2.959, 18.784], [7.88, 2.39, 23.176], [6.208, 9.282, 17.739], [6.134, 4.23, 18.09], [4.379, 9.11, 21.788], [2.663, 5.137, 19.944], [2.701, 3.859, 18.138], [4.224, 6.474, 19.535], [9.631, 10.225, 22.075], [0.883, 9.112, 21.788], [2.63, 4.975, 22.075], [7.879, 3.862, 21.786], [6.104, 0.29, 19.925], [6.023, 4.221, 16.165], [9.927, 2.138, 18.82], [2.575, 7.658, 19.739], [2.883, 8.949, 16.028], [9.63, 1.093, 23.548], [0.878, 6.386, 21.59], [2.456, 3.231, 16.344], [8.145, 2.137, 11.384], [7.146, 4.468, 14.418], [0.523, 4.827, 14.969], [8.538, 7.876, 14.845], [0.311, 7.441, 14.932], [4.577, 6.703, 15.734], [9.749, 7.614, 19.419], [7.914, 5.434, 17.934], [8.633, 5.848, 14.547], [1.958, 7.757, 13.137], [3.296, 1.06, 15.543], [8.476, 1.22, 15.333], [4.701, 2.842, 18.538], [1.606, 1.491, 12.15], [6.942, 8.154, 19.12], [3.087, 5.525, 13.694], [8.529, 8.761, 12.909]]}, "run_times": ["melt and quench of 2 cells with the learned potential PET-MAD, 64 runs (161 atoms): 2,278 to 5,481 s each on 4 vCPUs (AMD EPYC, Intel Xeon).", "r²SCAN relaxation in VASP, 127 runs (161 atoms): 1,347 to 9,140 s each on 16 vCPUs (AMD EPYC, Intel Xeon).", "HSE06 single point in VASP, 4 runs (161 atoms): 1,898 to 2,344 s each on 16 vCPUs (AMD EPYC)."]}